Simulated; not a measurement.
{"formula": "Sc2GeSe4", "space_group": "Fd-3m", "property": "point defect", "of": {"defect": "Sc on Ge's site"}, "method": {"name": "HSE06 supercell at one k-point, with the atoms held where r²SCAN+rVV10 left them after a search in PBEsol, and corrected for its size", "program": "VASP 6.6.1, with our DFT code for the band gap and the permittivities, and pydefect 0.10.1 for the correction"}, "notes": ["Charges from +1 to −1 were calculated, in a supercell of 56 atoms whose images lie 11.3 Å apart. There, at one mean-value k-point, away from Γ, VASP relaxed eleven defect structures with PBEsol, and then, with r²SCAN+rVV10, the best at each charge that the defect held. A relaxation stops, often at its first step in the second functional, once it is predicted to gain under 4 meV more in the first or 8 meV in the second, and that gain is counted. One that runs out of steps may have up to 50 meV left. The size correction (after Kumagai and Oba) uses a static permittivity of 21.", "Only the nearest neighbours are listed, so longer bonds may be left out.", "A shallow level's depth isn't the hybrid's own, since the model takes its mass and permittivity from the study in r²SCAN."], "caution": "Some of these results are doubtful; see the notes after them.", "structure": {"origin_choice": 2, "cell": {"a": 11.253}, "sites": [["Sc", "16c", 0, 0, 0], ["Ge", "8b", 0.375, 0.375, 0.375], ["Se", "32e", 0.2402, 0.2402, 0.2402]], "relaxed_in": "r²SCAN+rVV10", "starting_structure": "a calculated one from the Open Quantum Materials Database"}, "values": {"host_band_gap_eV": 1.25, "stable_charges": [1, 0], "transition_levels": [{"charges": "+1/0", "above_valence_band_eV": 1.23, "below_conduction_band_eV": 0.02, "kind": "shallow donor"}]}, "ground_state": {"method": "r²SCAN+rVV10", "program": "our DFT code", "energy_above_hull_meV_per_atom": 88, "magnetic_order": "none"}, "notes_on_the_results": {"notes": ["VASP then ran HSE06 on two of the defect's structures and on the perfect cell, with the atoms held. Those are the states that were stable in r²SCAN or might become so, with any other spin that lay lowest in PBEsol but that neither of the two could hold, and the hybrid hasn't tested any other charge. The valence-band top is the perfect cell's highest level, moved by r²SCAN's step from its k-point to the true top, and the gap of 1.2 eV is HSE06's by our DFT code.", "As the Fermi level rises through the gap, the defect's charge goes from +1 to 0. (+1/0) is shallow: no deeper state of its electron was found, and a hydrogen-like model with a calculated band mass of 0.66 free-electron masses binds it by roughly 0.02 eV. No negative state was found to be stable in the gap.", "Counting from the valence-band top, the study from r²SCAN+rVV10's energies, in the same gap, has (+1/0) shallow, about 0.02 eV from the conduction-band bottom by a hydrogen-like model.", "At a charge of +1, it has 4 Se at 2.56 Å, where Ge had 4 Se at 2.63 Å.", "Where Sc has a partly filled d or f shell, its levels are less sure, since its structures and spins come from semilocal functionals, and a hybrid too can misplace such a shell. At a charge of −1 the extra electrons spread widely from each of the search's usual starting structures that settled in PBEsol, whose conduction band lies too low. So four distorted starting structures were relaxed again at a k-point where that band lies 0.17 eV higher. None gave a settled structure with those electrons localised in the gap. A DX centre isn't ruled out.", "The remaining notes are on the crystal's structure and ground state.", "Another structure of this formula, one built by analogy in space group Pnma, lies 16 meV per atom below the crystal.", "At its size, the gap in r²SCAN+rVV10 is typically 20 to 40% too narrow, by our tests, and can be under half the real one."], "on_the_method": {"known_error": "This sort of defect wasn't checked systematically, but donors' levels deeper than 0.1 eV were 0.3 eV from measured ones on average, and anion vacancies' 0.5 eV."}}, "run_times": {"this_property": ["Our DFT code, r²SCAN single point, 2 runs (14 atoms): 8 s (3×3×3 k-mesh) and 10 s (5×5×5 k-mesh) on 4 vCPUs (AMD EPYC).", "Our DFT code, r²SCAN single point with band energies, 3 runs (14 atoms, 4×4×4 k-mesh): from 12 s (bands at 15 k-points) to 16 s (bands at 33 k-points) on 4 vCPUs (AMD EPYC), summing to 42 s.", "Our DFT code, HSE06 single point with band energies (14 atoms, 4×4×4 k-mesh, bands at 2 k-points): 1.9 min on 16 vCPUs (AMD EPYC).", "Our DFT code, r²SCAN single point with band energies (14 atoms, 4×4×4 k-mesh, bands at 4 k-points): 9 s on 4 vCPUs (AMD EPYC).", "Our DFT code, r²SCAN DFPT Γ-point phonons, permittivity and Born charges with their ground state (14 atoms, 4×4×4 k-mesh, 6×6×6 k-mesh for the density and further k-points of its own for the field's response): 73 s on 16 vCPUs (AMD EPYC).", "pydefect, finite-size charge corrections, 13 runs: 2 to 4 s each on 4 vCPUs, summing to 30 s.", "Its runs, timed or not, include those on the perfect crystal, and the semilocal search for the defect's structures."]}}